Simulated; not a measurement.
{"formula": "CoGaRhO4", "space_group": "P4_122", "property": "magnetic ground state among collinear orders", "method": {"name": "r²SCAN+U (U = 2.3 eV on Co)", "program": "dft", "known_error": "On oxides and halides with a U in our tests, it told rightly whether a magnet has a net moment or is an antiferromagnet in 158 of 184, missed measured ordered moments by 0.3 μB on average, and gave an order to 10 of 11 that really have none. Its competing phases and elements may have used any of our builds. Put on one zero, their energies agreed within 0.13 meV per atom in nine of ten, but about one magnetic run in fifty ended in another state."}, "notes": ["The moments are spins alone, and a site's is that within a sphere whose radius is about 0.4 of its atom's shortest bond.", "A label such as O1 counts that element's sites, in the structure's order.", "In our tests on oxides, the gap in r²SCAN with a U missed measured ones by 0.5 eV on average, and was about as often too wide as too narrow."], "caution": "Some of these results are doubtful; see the notes after them.", "structure": {"cell": {"a": 5.971, "c": 8.431}, "sites": [["Co", "4c", 0.2536, 0.2536, 0.375], ["Ga", "4a", 0, 0.2431, 0], ["Rh", "4b", 0.5, 0.2429, 0], ["O", "8d", 0.0161, 0.2428, 0.7636], ["O", "8d", 0.2432, 0.4702, 0.9917]], "relaxed_in": "r²SCAN+U (U = 2.3 eV on Co)", "starting_structure": "a calculated one from the Open Quantum Materials Database"}, "values": {"magnetic_order": "antiferromagnetic", "kind_of_order_is_decided_in_this_method": true, "net_moment_μB_per_formula_unit": 0.0, "site_moments_μB": {"Co": [2.51, -2.51], "O1": [0.04, -0.04], "O2": [0.03, -0.03]}, "list_of_orders": [{"order": "the ground state's order (spins opposed in all of the Co–Co pairs at 3.62 Å and all at 3.69 Å)", "energy_meV_per_magnetic_atom": -5.9}, {"order": "spins opposed in all of the Co–Co pairs at 3.62 Å and half at 3.69 Å", "energy_meV_per_magnetic_atom": -5.9}, {"order": "spins opposed in half of the Co–Co pairs at 3.62 Å and all at 3.69 Å", "energy_meV_per_magnetic_atom": -5.1}, {"order": "spins opposed in half of the Co–Co pairs at 3.62 Å and half at 3.69 Å", "energy_meV_per_magnetic_atom": -4.6}, {"order": "parallel spins", "energy_meV_per_magnetic_atom": 0}]}, "ground_state": {"method": "r²SCAN+U", "program": "dft", "energy_above_hull_meV_per_atom": 0}, "notes_on_the_results": {"notes": ["By their coarse meshes of k-points, the list's energies can be several meV off.", "Spins are opposed in all of the Co–Co pairs at 3.62 Å and in all at 3.69 Å. The spins form alternating (001) layers, 2.1 Å apart.", "This is the lowest state found from 12 collinear starts. The list's distances and energies, per Co, are from rougher runs with fewer k-points, on the structure relaxed from parallel spins. With the full k-points, and relaxed only where that promised a gain, this state lies 5.9 meV per Co below parallel spins. Relaxing this order promised next to no gain, so its structure is the one to which the parallel start relaxed. The list leaves out further states, from −3.9 up.", "The electrons with a U may settle in several states, and this is the lowest that a search found in this cell."]}}